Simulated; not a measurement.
{"formula": "K2ThGe2O6", "space_group": "C2/m", "property": "band gap", "method": {"name": "HSE06, without phonons or spin–orbit coupling, but for the values that name the coupling", "program": "dft", "known_error": "In our tests on crystals other than halides to which it gave 4 to 6 eV, HSE06 missed 14 measured band gaps by 0.4 eV on average, nearly always too narrow, and 28 edges of absorption by as much, either way."}, "notes": ["HSE06's band edges were sought on its k-mesh, at points where the ground state's bands lie at or near their edges, and where its own levels pointed to a narrower gap. So a place that symmetry doesn't fix is usually taken from those bands, and is only rough.", "The change that spin–orbit coupling makes to the gap is from HSE06 made self-consistent with it.", "Coordinates of k are in the reciprocal axes of the conventional cell."], "values": {"band_gap_eV": 5.3, "gap_type": "indirect", "valence_top_at": "zone-boundary point k = (0.5, 0.5, 0)", "conduction_bottom_at": "near k = (0.02, 0, 0.26)", "least_direct_gap_eV": 5.53, "least_direct_gap_at": "zone-boundary point k = (1, 0, −0.5)", "band_gap_with_spin_orbit_eV": 5.27, "least_direct_gap_with_spin_orbit_eV": 5.49}, "structure": {"cell": {"a": 10.286, "b": 6.067, "c": 7.142, "beta": 122.63}, "sites": [["K", "4i", 0.2074, 0, 0.6838], ["Th", "2a", 0, 0, 0], ["Ge", "4i", 0.4609, 0, 0.3077], ["O", "4i", 0.2585, 0, 0.1291], ["O", "8j", 0.0388, 0.2628, 0.2597]], "relaxed_in": "r²SCAN", "starting_structure": "a calculated one from the Alexandria database"}, "ground_state": {"method": "r²SCAN", "program": "dft", "energy_above_hull_meV_per_atom": 32, "band_gap_eV": 4.49, "band_gap_with_spin_orbit_eV": 4.46, "magnetic_order": "none"}, "run_times": {"this_property": ["HSE06 single point with band energies, 2 runs (11 atoms, bands at 3 k-points): 14 s (36 k-points) and 15 s (3×3×3 k-mesh) on 16 vCPUs (Intel Xeon).", "HSE06+SOC single point with band energies (11 atoms, 3×3×3 k-mesh, bands at 3 k-points): 2.0 min on 16 vCPUs (Intel Xeon).", "Together these used 39 vCPU-minutes."]}}